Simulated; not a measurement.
{"formula": "Sc4CoIr2Zn", "space_group": "R-3m", "property": "Mössbauer parameters", "of": {"nucleus": "193Ir"}, "method": {"name": "r²SCAN", "program": "dft", "known_error": "These runs use the DFT code's usual PAW data, as the ground state did."}, "notes": ["The hyperfine field rests on the calculated magnetic order, leaves out its orbital and dipolar parts, which can be as large, and isn't given as a value. It has hardly been tested at this nucleus, and may be several times off.", "Spin–orbit coupling is left out, which can move the gradients at and beside Ir. In our tests it moved some heavy elements' by next to nothing, and Bi's in Bi₂Se₃ by over half.", "The gradients are those of the magnetic state, whose order, uneven filling of the orbitals or slight distortion can give a site a gradient or an asymmetry that the structure's symmetry forbids.", "The remaining notes are on the crystal's structure and ground state.", "r²SCAN puts the magnetic metals Cr, Fe and Co too low in energy beside many of their compounds, so one that has been made can seem unstable, most of all where that element is among its competing phases.", "r²SCAN can give a metal moments that are too large, or that the real one lacks, and can choose the wrong order."], "values": {"sites": {"Ir": {"isomer_shift_mm_per_s": 2.04, "quadrupole_splitting_mm_per_s": -0.26, "Vzz_1e21_V_per_m2": -1.68, "asymmetry": 0, "Vzz_axis": "along c (towards a neighbouring Sc)", "contact_hyperfine_field_T": null}}}, "structure": {"cell": {"a": 4.559, "c": 22.362}, "sites": [["Sc", "6c", 0, 0, 0.1221], ["Sc", "6c", 0, 0, 0.3726], ["Co", "3a", 0, 0, 0], ["Ir", "6c", 0, 0, 0.2493], ["Zn", "3b", 0, 0, 0.5]], "relaxed_in": "r²SCAN", "starting_structure": "a calculated one from the Alexandria database"}, "ground_state": {"method": "r²SCAN", "program": "dft", "energy_above_hull_meV_per_atom": 8, "magnetic_order": "antiferromagnetic"}, "notes_on_the_results": {"notes": ["The parameters are for atoms at rest. Velocities are for the γ ray of 73 keV. The splitting has the sign of eQVzz, for the ground level's tabulated quadrupole moment Q of +751 mb (Stone, IAEA, INDC(NDS)-0833, 2021).", "At Ir, a coarser mesh of k-points changes the quadrupole splitting by 0.03 mm/s.", "At Ir the calculation gives a contact hyperfine field of size 65.1 T.", "By Löwdin's projections in the DFT code, Ir's d orbitals hold 8.16 electrons, and dxy + dx²−y² − (dxz + dyz)/2 − dz² is 0.00, with z along the axis of Vzz. These counts move charge from anions to cations, so they compare only between sites with like neighbours, and to about 0.03 electron. A positive imbalance makes Vzz more positive, but uneven p orbitals, which aren't counted, often outweigh it.", "The isomer shift is against Ir metal, from the density at the nucleus by a straight line that is fitted to the measured shifts of 7 sites. So few sites make the known error itself unsure, and five of them are complex ions, which we calculated in salts of our own choice."]}, "run_times": {"this_property": ["r²SCAN single point with electric field gradients (16 atoms, 784 k-points, spin-polarised): 1.8 min on 16 vCPUs (Intel Xeon).", "r²SCAN single point with electric field gradients on a coarser k-mesh as a check (16 atoms, 432 k-points, spin-polarised): 2.3 min on 4 vCPUs (Intel Xeon).", "r²SCAN single point (16 atoms, 432 k-points, spin-polarised): 39 s on 16 vCPUs (AMD EPYC).", "Together these used 48 vCPU-minutes."]}}